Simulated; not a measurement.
{"formula": "Ca2AgZn3Sn4", "space_group": "P-4m2", "property": "Bader charges", "method": {"name": "r²SCAN, with Bader's analysis of the density", "program": "our DFT code", "known_error": "In our tests on over 100 crystals, our DFT code's and VASP's mean charges of an element differed by 0.01 e in the median, and by about 0.3 e at most, in perchlorates, where our DFT code's match a calculation with all the electrons."}, "notes": ["Sites are numbered by element in the order of the structure's list, and are given only where an element's atoms differ by 0.05 e or more.", "A Bader charge is not an oxidation state: in a salt it's usually smaller, and in an alloy it also counts how the atoms share the space.", "Our own script averages the atoms' charges, and gives any maximum of the density on a bond between two like atoms of a non-metal or metalloid to those atoms.", "Electrons between the atoms, as in an electride, count as an atom's unless the density has a maximum there.", "The values leave out spin–orbit coupling.", "The remaining notes are on the crystal's structure and ground state.", "r²SCAN puts grey tin, the reference for Sn, about 0.1 eV per atom too far below white tin, the metal (against the real difference in Mehl et al., arXiv:2010.07168). So a metal's formation energy can be about 0.1 eV too high for each Sn atom, as our fit to measured intermetallics also finds, with a wide scatter. That changes its energy above the hull only where elemental Sn is a competing phase."], "values": {"mean_charges_e": {"Ca": 1.43, "Ag": -0.45, "Zn": -0.14, "Sn": -0.5}, "charges_of_unlike_sites_e": {"Zn1": 0.03, "Zn2": -0.23, "Sn1": -0.33, "Sn2": -0.33, "Sn3": -0.66}, "mean_basin_volumes_Å3": {"Ca": 16.1, "Ag": 23.2, "Zn": 19.8, "Sn": 30.2}}, "structure": {"cell": {"a": 4.513, "c": 11.572}, "sites": [["Ca", "2g", 0, 0.5, 0.2364], ["Ag", "1a", 0, 0, 0], ["Zn", "1b", 0.5, 0.5, 0], ["Zn", "2g", 0, 0.5, 0.6409], ["Sn", "1c", 0.5, 0.5, 0.5], ["Sn", "1d", 0, 0, 0.5], ["Sn", "2g", 0, 0.5, 0.8623]], "relaxed_in": "r²SCAN", "starting_structure": "a calculated one from the Alexandria database"}, "ground_state": {"method": "r²SCAN", "program": "our DFT code", "energy_above_hull_meV_per_atom": 50, "magnetic_order": "none"}, "run_times": {"this_property": ["Our DFT code, r²SCAN single point with Bader charges (10 atoms, 384 k-points): 40 s on 4 vCPUs (AMD EPYC)."]}}